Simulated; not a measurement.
{"formula": "NiNb2O6", "space_group": "Pbcn", "property": "a calculation that gave no result", "of": "a U for most anions' p and metals' d shells, and the gap", "method": {"name": "ACBN0, starting from the crystal as relaxed in r²SCAN+U (U = 2.4 eV on Ni)", "program": "Octopus 16.4", "in_general": "ACBN0 gives most anions' p shells and most metals' filled or filling d shells a U, from their Hartree–Fock energy, self-consistently in PBEsol without spin–orbit coupling. Its orbitals aren't orthogonalised, which can change gaps by 1 eV. A magnet starts from its ground state's order, and its orbitals' states aren't searched. On 67 crystals, four magnetic, our tests missed measured gaps by 0.5 eV on average, and by up to 2.4. Our own scripts read the gaps from them."}, "notes": ["Its times may leave out other runs that it had begun."], "structure": {"cell": {"a": 14.085, "b": 5.701, "c": 5.021}, "sites": [["Ni", "4c", 0, 0.1546, 0.25], ["Nb", "8d", 0.1589, 0.3173, 0.7456], ["O", "8d", 0.0787, 0.1155, 0.9109], ["O", "8d", 0.0945, 0.3929, 0.4214], ["O", "8d", 0.2442, 0.3763, 0.0751]], "relaxed_in": "r²SCAN+U (U = 2.4 eV on Ni)", "starting_structure": "a measured one from the Crystallography Open Database"}, "notes_on_the_results": {"notes": ["It was stopped before it finished."]}, "run_times": {"this_calculation": ["Octopus, PBEsol ACBN0 self-consistent DFT+U ground state, unfinished (36 atoms, 32 k-points, 30×34×84 real-space grid, spin-polarised): 18 min on 60 vCPUs (Intel Xeon)."]}}